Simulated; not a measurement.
{"formula": "CrPO4", "space_group": "Cmcm", "property": "infrared spectrum", "method": {"name": "PBEsol+U (U = 2.8 eV on Cr), from the harmonic vibrations at Γ and the Born charges", "program": "dft", "known_error": "In our tests of r²SCAN on 200 measured infrared and Raman lines of 41 crystals, half of the frequencies were within 1.6% and nine in ten within 7%, soft ones worst, but no intensity was compared with a measurement; none of those tests was in PBEsol+U."}, "notes": ["By symmetry, the optical modes are 5Ag + 4B1g + 2B2g + 4B3g, seen in Raman spectra alone; 5B1u + 6B2u + 4B3u, seen in infrared spectra alone; and 3Au, seen in neither.", "The magnetic order has less symmetry than the atoms, and the modes are averaged over its domains, so any splitting that it causes is left out.", "The lines are at their harmonic, transverse frequencies. Stability away from Γ wasn't calculated. Only some are described one by one, mostly the strongest. Intensities are areas, averaged over directions and for a mole of the formula as it's written. A relative one has the largest as 100, and is null where symmetry forbids the line. Brackets give the direction of the field that is absorbed. Only the main shares of the kinetic energy are given. A line with no motion named may still stretch bonds.", "The remaining notes are on the crystal's structure and ground state.", "In our tests on oxides, the gap in r²SCAN with a U missed measured ones by 0.5 eV on average, and was about as often too wide as too narrow.", "r²SCAN+U can choose the wrong magnetic order, or give one to a crystal that really has none."], "values": {"infrared_active_lines": 15, "strongest_line_cm-1": 831, "its_intensity_km_per_mol": 1582, "total_intensity_km_per_mol": 5663, "highest_polar_longitudinal_frequency_cm-1": 1174, "lines": [{"frequency_cm-1": 191, "symmetry": "B3g", "relative_intensity": null, "raman_active": true, "kinetic_energy": "O 68%, P 32%", "motion": "shifts PO₄ groups"}, {"frequency_cm-1": 363, "symmetry": "B3u (∥ a)", "relative_intensity": 25, "raman_active": false, "kinetic_energy": "O 64%, Cr 36%"}, {"frequency_cm-1": 456, "symmetry": "B1u (∥ c)", "relative_intensity": 22, "raman_active": false, "kinetic_energy": "O 58%, Cr 41%", "motion": "stretches Cr–O"}, {"frequency_cm-1": 505, "symmetry": "B2u (∥ b)", "relative_intensity": 33, "raman_active": false, "kinetic_energy": "O 71%, Cr 28%", "motion": "stretches Cr–O"}, {"frequency_cm-1": 642, "symmetry": "B1u (∥ c)", "relative_intensity": 16, "raman_active": false, "kinetic_energy": "O 72%, P 20%", "motion": "bends PO₄ groups"}, {"frequency_cm-1": 831, "symmetry": "B3u (∥ a)", "relative_intensity": 100, "raman_active": false, "kinetic_energy": "O 63%, P 37%", "motion": "stretches P–O antisymmetrically"}, {"frequency_cm-1": 879, "symmetry": "B2u (∥ b)", "relative_intensity": 24, "raman_active": false, "kinetic_energy": "O 82%, P 17%", "motion": "stretches P–O"}, {"frequency_cm-1": 1039, "symmetry": "B2u (∥ b)", "relative_intensity": 67, "raman_active": false, "kinetic_energy": "O 78%, P 21%", "motion": "stretches P–O"}, {"frequency_cm-1": 1096, "symmetry": "B1u (∥ c)", "relative_intensity": 50, "raman_active": false, "kinetic_energy": "O 59%, P 41%", "motion": "stretches P–O antisymmetrically"}, {"frequency_cm-1": 1176, "symmetry": "B3g", "relative_intensity": null, "raman_active": true, "kinetic_energy": "O 58%, P 42%", "motion": "stretches P–O antisymmetrically"}], "all_absorbing_lines_cm-1": [210, 224, 286, 342, 363, 419, 456, 505, 525, 528, 642, 831, 879, 1039, 1096], "their_relative_intensities": [0, 2, 7, 4, 25, 3, 22, 33, 1, 5, 16, 100, 24, 67, 50]}, "structure": {"cell": {"a": 5.174, "b": 7.778, "c": 6.166}, "sites": [["Cr", "4a", 0, 0, 0], ["P", "4c", 0, 0.3498, 0.25], ["O", "8f", 0, 0.2462, 0.0437], ["O", "8g", 0.2462, 0.4699, 0.25]], "relaxed_in": "r²SCAN+U (U = 1 eV on Cr)", "starting_structure": "a calculated one from the Materials Project"}, "ground_state": {"method": "r²SCAN+U", "program": "dft", "energy_above_hull_meV_per_atom": 0, "magnetic_order": "antiferromagnetic"}, "notes_on_the_results": {"notes": ["Perturbation theory here doesn't take r²SCAN+U with spin, so the crystal was relaxed again in PBEsol+U, with a U of 2.8 eV on Cr. These results are for that crystal, and the structure that is given is the one from which it began. The new cell is 0.3% smaller, and its gap on the k-mesh is 2.28 eV.", "The Born charges, as means over directions and each element's atoms, are 3.32 for Cr, 4.22 for P and −1.89 for O."]}, "run_times": {"this_property": ["PBEsol+U single point (24 atoms, 40 k-points, spin-polarised): 17 s on 4 vCPUs (Intel Xeon).", "PBEsol+U single point (24 atoms, 144 k-points, spin-polarised): 15 s on 16 vCPUs (Intel Xeon).", "PBEsol+U relaxation (24 atoms, 40 k-points, spin-polarised, 6 steps): 23 s on 16 vCPUs (AMD EPYC).", "PBEsol+U single point with band energies, 4 runs (24 atoms, 144 k-points, spin-polarised): from 13 s (bands at 15 k-points) to 15 s (bands at 96 k-points) on 16 vCPUs (AMD EPYC), summing to 56 s.", "PBEsol+U DFPT Γ-point phonons, permittivity and Born charges with their ground state (24 atoms, 72 k-points, 192-point k-mesh for the field's response in a reduced basis, spin-polarised): 32 min on 16 vCPUs (AMD EPYC).", "Together these used 8.9 vCPU-hours."]}}